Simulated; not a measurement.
{"formula": "FePt3", "space_group": "Pm-3m", "property": "magnetocrystalline anisotropy and orbital moments", "method": {"name": "r²SCAN with spin–orbit coupling, in the projected form, by second variation, summed by tetrahedra", "program": "dft", "known_error": "On 20 ferromagnetic metals in our tests, given their measured structures and orders, it had the measured easy direction for 16 and the anisotropy constant within a factor of two for 10, but another order can reverse its sign. r²SCAN has no unique form for spins that can tilt. On 60 random magnets with small cells, in the DFT code but with smearing, older PAW data and coarser k-meshes, the spin–orbit part in its multicollinear form, which we trust less, differed from the projected form's by a median of 21%, and had the other sign for 6. In the projected form, second variation came within 10% of self-consistent runs for 56 of the 58 of those that had both."}, "notes": ["With so heavy an element, second variation can be a third off a self-consistent result.", "The anisotropy is for 0 K, and includes the dipolar energy. We haven't tested the orbital moments against measurements.", "The remaining notes are on the crystal's structure and ground state.", "A non-collinear magnetic order, of which none was calculated, may be lower.", "r²SCAN can give a metal moments that are too large, or that the real one lacks, and can choose the wrong order."], "caution": "The crystal's structure or ground state is in some doubt; see the notes after the results.", "values": {"anisotropy_constant_MJ_per_m3": 0.45, "anisotropy_energy_meV_per_magnetic_atom": 0.16, "easy_axis": "c", "direction_is_clear_of_the_k_point_error": true, "orbital_moments_μB": {"spins along c": {"Fe": 0.051, "Pt": 0.051}, "spins along a": {"Fe": 0.041, "Pt": 0.022}}}, "measured": ["Measured on FePt3 (chemically disordered, Fm-3m): magnetic anisotropy constant 0.006 MJ/m³ (film, uniaxial Ku, disordered by ion irradiation)."], "structure": {"cell": {"a": 3.884}, "sites": [["Fe", "1a", 0, 0, 0], ["Pt", "3c", 0, 0.5, 0.5]], "relaxed_in": "r²SCAN", "starting_structure": "a measured one from the Crystallography Open Database"}, "ground_state": {"method": "r²SCAN", "program": "dft", "energy_above_hull_meV_per_atom": 0, "magnetic_order": "antiferromagnetic"}, "notes_on_the_results": {"notes": ["In the calculated order, spins are opposed in 1/3 of the Fe–Fe pairs at 3.88 Å and in 2/3 at 5.49 Å. The real crystal's pattern can be another.", "Spin–orbit coupling is added to the collinear state by second variation. In r²SCAN the spin moments within atomic spheres are Fe ±3.61; Pt ±0.16 and 0.00 μB.", "The easy axis is c. Spins at right angles to it, along a, cost 0.164 meV per magnetic atom more, so K = 0.45 MJ/m³, to within about 0.07 from the k-points and how they are summed. The order has less symmetry than the crystal, and this is for the domain whose spins are reversed by the shortest step along c and kept by that along a.", "In meV per magnetic atom, the energy along a less that along c is made of +0.242 from spin–orbit coupling in second variation with smearing, +0.017 from removing the smearing and −0.095 from the dipolar fields between the atoms (without a sample's shape). Half the change in each element's spin–orbit energy is Fe +0.138, Pt −0.026. That splits what two elements cause together equally between them, and would add up to the first part if second order were exact. Here the shares add up to +0.112, which is far from it, so they are at best a rough guide to which element causes the anisotropy.", "Orbital moments are means over a site's atoms, projected on orthogonalised (Löwdin) atomic orbitals, in second variation, and positive where parallel to the atom's spin.", "The dipolar part is summed over the spin density of the run without spin–orbit coupling. It leaves out each atom's field on itself, taking an atom to be all the points that lie nearest to it.", "In its projected form, r²SCAN sees the spin density only along the direction that is being tested, so a tilt of the spins away from that direction has no exchange field.", "By the DFT code's own check, second variation's spin–orbit part may be off even in sign, through terms of higher order in the coupling or too coarse a k-mesh.", "The finest k-mesh has 11,664 points. The directions' energies are summed on it by tetrahedra, which have no smearing but converge more slowly with the k-mesh. The density, the spin and orbital moments and the elements' shares have a Gaussian smearing of 0.1 eV. The PAW data and the cutoff, of 627 eV, are the defaults of the DFT code.", "The remaining notes are on the crystal's structure and ground state.", "Learned potentials relaxed some other structures of this formula and put them higher, and DFT didn't calculate them, so one may still be lower.", "In its magnetic order, a distortion strains the crystal by up to 0.8%, which is averaged out in the structure that is given."]}, "run_times": {"this_property": ["r²SCAN single point (8 atoms, 432 k-points, spin-polarised): 29 s on 4 vCPUs (Intel Xeon).", "NumPy and SciPy, dipolar sum over the spin density: 4 s on 4 vCPUs (Intel Xeon).", "r²SCAN single point with force-theorem magnetic anisotropy, continued from the converged state, 2 runs (8 atoms, 432 k-points, spin-polarised): 4.3 min (3,456-point k-mesh for the non-self-consistent bands) and 10 min (11,664-point k-mesh for the non-self-consistent bands) on 4 vCPUs (Intel Xeon).", "Together these used 60 vCPU-minutes."]}}